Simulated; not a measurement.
{"formula": "ScMg3Pd12", "space_group": "P4/mmm", "property": "electric field gradients and quadrupole couplings", "method": {"name": "r²SCAN", "program": "our DFT code", "known_error": "In our tests on 74 crystals, 83 quadrupole couplings of various elements lay typically 10% from the measured ones, and within 25% four times in five, though small ones can be far off."}, "notes": ["The gradients are for atoms at rest. Vzz is the tensor's principal value of largest size. A coupling is the size of eQVzz/h, for the isotope's tabulated quadrupole moment Q (Stone, IAEA, INDC(NDS)-0833, 2021). A site's number counts its element's sites in the structure's order."], "caution": "Some of these results are doubtful; see the notes after them.", "values": {"sites": {"Sc": {"Vzz_1e21_V_per_m2": -0.25, "asymmetry": 0.0, "Vzz_axis": "along c", "isotope": "45Sc", "quadrupole_coupling_size_MHz": 1.34, "highest_NQR_line_MHz": 0.288}, "Mg1": {"Vzz_1e21_V_per_m2": -0.02}, "Mg2": {"Vzz_1e21_V_per_m2": 0.0}, "Pd1": {"Vzz_1e21_V_per_m2": -9.17, "asymmetry": 0.0, "isotope": "105Pd", "quadrupole_coupling_size_MHz": 146, "highest_NQR_line_MHz": 43.9}, "Pd2": {"Vzz_1e21_V_per_m2": -3.72, "asymmetry": 0.0, "isotope": "105Pd", "quadrupole_coupling_size_MHz": 59.3, "highest_NQR_line_MHz": 17.8}, "Pd3": {"Vzz_1e21_V_per_m2": -3.71, "asymmetry": 0.0, "isotope": "105Pd", "quadrupole_coupling_size_MHz": 59.2, "highest_NQR_line_MHz": 17.8}, "Pd4": {"Vzz_1e21_V_per_m2": -6.07, "asymmetry": 0.16, "isotope": "105Pd", "quadrupole_coupling_size_MHz": 96.9, "highest_NQR_line_MHz": 28.9}, "Pd5": {"Vzz_1e21_V_per_m2": -4.41, "asymmetry": 0.04, "isotope": "105Pd", "quadrupole_coupling_size_MHz": 70.3, "highest_NQR_line_MHz": 21.1}}}, "structure": {"cell": {"a": 3.951, "c": 15.708}, "sites": [["Sc", "1a", 0, 0, 0], ["Mg", "1b", 0, 0, 0.5], ["Mg", "2g", 0, 0, 0.2518], ["Pd", "1c", 0.5, 0.5, 0], ["Pd", "1d", 0.5, 0.5, 0.5], ["Pd", "2h", 0.5, 0.5, 0.2515], ["Pd", "4i", 0, 0.5, 0.1265], ["Pd", "4i", 0, 0.5, 0.3759]], "relaxed_in": "r²SCAN", "starting_structure": "a calculated one from the Alexandria database"}, "ground_state": {"method": "r²SCAN", "program": "our DFT code", "energy_above_hull_meV_per_atom": 8, "magnetic_order": "none"}, "notes_on_the_results": {"notes": ["At Sc, a coarser mesh of k-points changes the gradient by 6%.", "At Mg2, Vzz is under 0.005 in size, and is counted as zero.", "The gradient at Pd1, Pd2, Pd3, Pd4 and Pd5 is what is left of large parts that cancel. In our repeats of gradients over 0.3 × 10²¹ V/m² that passed our other checks, our DFT code's and VASP's sizes differed by over a quarter at 3 of 36 sites of Pd and 12 of 55 of Pt.", "At Mg1, Pd1, Pd2, Pd3, Pd4 and Pd5, a coarser mesh of k-points may change the gradient by up to a quarter, or by 0.04 × 10²¹ V/m² where it is small.", "At Mg1 the asymmetry comes out as 0.00, and 25Mg's coupling and highest NQR line as 0.087 and 0.026 MHz. Only Vzz is given as a value, and it shows only that the gradient is near zero, since in a metal so small a one may be mostly the k-mesh's noise."]}, "run_times": {"this_property": ["Our DFT code, r²SCAN single point with electric field gradients (16 atoms, 768 k-points): 19 s on 16 vCPUs (Intel Xeon).", "Our DFT code, r²SCAN single point with electric field gradients (16 atoms, 392 k-points): 31 s on 4 vCPUs (AMD EPYC).", "Together these used 7.1 vCPU-minutes."]}}